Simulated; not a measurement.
{"formula": "Li2FeO3", "space_group": "C2/m", "property": "orbital make-up of the electronic states", "method": {"name": "r²SCAN+U (U = 2.5 eV on Fe), with Löwdin's projections of the states", "program": "our DFT code", "known_error": "In our tests on eleven compounds of Cr to Ni, VASP's U, which acts on other orbitals than our DFT code's, gave the d states 1 to 9 points more of the valence edge, in one made the lowest empty state another band's, and moved the d states' centre up by up to 0.4 eV and the anion's p down by up to 0.6 in the five where those were compared, while another choice of orbitals often changes a share by 10 to 60% of itself."}, "notes": ["Our DFT code projects the states on free atoms' orbitals, made orthogonal by Löwdin's method, and our own script averages over energy, so counts and shares are approximate.", "A shell's centre is the mean energy of the middle 80% of its filled states, over all its element's atoms, and its marks are the means around their 10% and 90% points. Its count includes its share of the bonds, so a formally empty shell has one too.", "What a shell has below the lowest energy that is counted, as in the 2s bands of N, O and F, is left out, so its count can be short.", "Energies are from the valence-band top, and states are counted down to −12 eV. A shell may have gaps between its marks, so its centre is a mean and needn't be a level. Weight in a distant band can pull a mark far out, and the centre too.", "The U lowers the filled states of the shell that it acts on and raises the empty ones, so these figures depend on its size.", "The shares of the highest filled and the lowest empty state are means over any states that are degenerate with them. Those within 0.3 eV can differ, since a flatter band nearby can outweigh that state.", "The rest of the states lies in shells that aren't named, such as most elements' outer s, or in no orbital, as between the atoms. Most metals' empty p shells aren't projected on, so their neighbours' counts and shares take in part of that weight.", "The remaining notes are on the crystal's structure and ground state.", "In our tests on oxides, the gap in r²SCAN with a U missed measured ones by 0.5 eV on average, and was about as often too wide as too narrow.", "r²SCAN+U can choose the wrong magnetic order, or give one to a crystal that really has none."], "caution": "The crystal's structure or ground state is in some doubt; see the notes after the results.", "structure": {"cell": {"a": 5.202, "b": 8.362, "c": 5.172, "beta": 113.7}, "sites": [["Li", "2a", 0, 0, 0], ["Li", "2d", 0, 0.5, 0.5], ["Li", "4g", 0, 0.3351, 0], ["Fe", "4h", 0, 0.1708, 0.5], ["O", "4i", 0.2091, 0, 0.7317], ["O", "8j", 0.239, 0.3207, 0.7277]], "relaxed_in": "r²SCAN+U (U = 2.5 eV on Fe)", "starting_structure": "a calculated one from the Materials Project"}, "values": {"filled_shells": {"Fe 3d": {"electrons_per_atom": 5.6, "centre_eV": -5.56, "lower_mark_eV": -7.0, "upper_mark_eV": -2.0}, "O 2p": {"electrons_per_atom": 5.1, "centre_eV": -2.66, "lower_mark_eV": -5.3, "upper_mark_eV": -0.8}}, "shares_within_0.3_eV_of_the_valence_band_top_percent": {"O 2p": 76, "Fe 3d": 21, "the rest": 3}, "shares_within_0.3_eV_of_the_conduction_band_bottom_percent": {"O 2p": 59, "Fe 3d": 35, "the rest": 6}, "shares_of_the_highest_filled_state_percent": {"O 2p": 77, "Fe 3d": 20, "the rest": 2}, "shares_of_the_lowest_empty_state_percent": {"O 2p": 55, "Fe 3d": 39, "the rest": 6}}, "ground_state": {"method": "r²SCAN+U", "program": "our DFT code", "energy_above_hull_meV_per_atom": 1, "magnetic_order": "antiferromagnetic"}, "notes_on_the_results": {"notes": ["The remaining notes are on the crystal's structure and ground state.", "The electrons with a U may settle in several states, and this is the lowest that a search found in this cell."]}, "run_times": {"this_property": ["Our DFT code, r²SCAN+U single point with density of states (24 atoms, 108 k-points, 1,014-point k-mesh for the density of states, spin-polarised): 82 s on 16 vCPUs (Intel Xeon)."]}}